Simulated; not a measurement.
{"formula": "Ba3LaRu2O9", "space_group": "P6_3/mmc", "property": "electric field gradients and quadrupole couplings", "method": {"name": "r²SCAN", "program": "dft", "known_error": "In our tests on 74 crystals, none a known magnet or with a U, 83 quadrupole couplings lay typically 10% from the measured ones, but small ones can be far off, and in four salts with nearly degenerate d orbitals Fe's Mössbauer splittings were mostly 1.6 to 3 times too large."}, "notes": ["The gradients are for atoms at rest. Vzz is the tensor's principal value of largest size. A coupling is the size of eQVzz/h, for the isotope's tabulated quadrupole moment Q (Stone, IAEA, INDC(NDS)-0833, 2021). A site's number counts its element's sites in the structure's order.", "The gradients are those of the magnetic state, whose order, uneven filling of the orbitals or slight distortion can give a site a gradient or an asymmetry that the structure's symmetry forbids. Where it makes a site's atoms differ, the largest is given. An NQR line leaves out the hyperfine field of that order, which would split it.", "The remaining notes are on the crystal's structure and ground state.", "r²SCAN can choose the wrong magnetic order, or give one to a crystal that really has none."], "caution": "The crystal's structure or ground state is in some doubt; see the notes after the results.", "values": {"sites": {"Ba1": {"Vzz_1e21_V_per_m2": 1.29, "asymmetry": 0.04, "isotope": "137Ba", "quadrupole_coupling_size_MHz": 7.36, "highest_NQR_line_MHz": 3.68}, "Ba2": {"Vzz_1e21_V_per_m2": 3.82, "asymmetry": 0.01, "isotope": "137Ba", "quadrupole_coupling_size_MHz": 21.8, "highest_NQR_line_MHz": 10.9}, "La": {"Vzz_1e21_V_per_m2": -8.89, "asymmetry": 0.0, "Vzz_axis": "along c", "isotope": "139La", "quadrupole_coupling_size_MHz": 44.3, "highest_NQR_line_MHz": 9.49}, "Ru": {"Vzz_1e21_V_per_m2": -10.1, "asymmetry": 0.07, "isotope": "101Ru", "quadrupole_coupling_size_MHz": 112, "highest_NQR_line_MHz": 33.6}, "O1": {"Vzz_1e21_V_per_m2": -4.97, "asymmetry": 0.15, "isotope": "17O", "quadrupole_coupling_size_MHz": 3.08, "highest_NQR_line_MHz": 0.919}, "O2": {"Vzz_1e21_V_per_m2": 5.32, "asymmetry": 0.43, "isotope": "17O", "quadrupole_coupling_size_MHz": 3.3, "highest_NQR_line_MHz": 0.955}}}, "structure": {"cell": {"a": 5.959, "c": 15.134}, "sites": [["Ba", "2b", 0, 0, 0.25], ["Ba", "4f", "1/3", "2/3", 0.1121], ["La", "2a", 0, 0, 0], ["Ru", "4f", "1/3", "2/3", 0.6654], ["O", "6h", 0.5102, 0.0204, 0.25], ["O", "12k", 0.1777, 0.3554, 0.5965]], "relaxed_in": "r²SCAN", "starting_structure": "a calculated one from the Materials Project"}, "ground_state": {"method": "r²SCAN", "program": "dft", "energy_above_hull_meV_per_atom": 0, "magnetic_order": "antiferromagnetic"}, "notes_on_the_results": {"notes": ["Among the atoms of La, Vzz lies along 2 different directions.", "The remaining notes are on the crystal's structure and ground state.", "Without a U, the gap in r²SCAN of a compound with moments on an open d shell can be several times too narrow.", "The ground state leaves out spin–orbit coupling, which is strong on Ru, and can change or remove the moments, and with them the order and any gap."]}, "run_times": {"this_property": ["r²SCAN single point with electric field gradients (60 atoms, 72 k-points, spin-polarised): 2.3 min on 16 vCPUs (AMD EPYC)."]}}